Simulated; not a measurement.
{"formula": "DyY3N4", "space_group": "Pm-3m", "property": "effective masses", "method": {"name": "r²SCAN without spin–orbit coupling or phonons, as the bare bands' conductivity masses, averaged over each edge's carriers at 300 K", "program": "Our DFT code and BoltzTraP2 26.3.1"}, "notes": ["The distance to the next band is the least at one k-point, among the states within 0.1 eV of the edge.", "Real 4f levels, which are left out, can lie within the gap, and then take the place of a band edge.", "The remaining notes are on the crystal's structure and ground state.", "Dy is calculated as trivalent, with its 4f electrons held in the core, so their moment and levels are left out. Its PAW file is pslibrary's, regenerated with an added f projector that was set by agreement with VASP."], "caution": "Some of these results are doubtful; see the notes after them.", "values": {"electron_mass_mₑ": 0.22, "electron_density_of_states_mass_mₑ": 0.62, "effective_density_of_conduction_states_at_300_K_per_cm3": 1.2e+19, "conduction_bottom_at": "Γ", "distance_to_the_next_conduction_band_eV": 0.0, "hole_mass_mₑ": 0.5, "hole_density_of_states_mass_mₑ": 1.2, "effective_density_of_valence_states_at_300_K_per_cm3": 3.5e+19, "valence_top_at": "Γ", "distance_to_the_next_valence_band_eV": 0.0}, "structure": {"cell": {"a": 4.894}, "sites": [["Dy", "1a", 0, 0, 0], ["Y", "3c", 0, 0.5, 0.5], ["N", "1b", 0.5, 0.5, 0.5], ["N", "3d", 0.5, 0, 0]], "relaxed_in": "r²SCAN", "starting_structure": "a calculated one from the Alexandria database"}, "ground_state": {"method": "r²SCAN", "program": "our DFT code", "energy_above_hull_meV_per_atom": 0, "magnetic_order_without_4f_moments": "none"}, "notes_on_the_results": {"notes": ["Three bands meet at the conduction bottom, to within 5 meV.", "Three bands meet at the valence top, to within 5 meV.", "The gap of these bands, 0.53 eV, is well under HSE06's, 1.03, so a light band's mass is probably too light.", "The remaining notes are on the crystal's structure and ground state.", "At its size, the gap in r²SCAN is typically 20 to 40% too narrow, by our tests, and can be under half the real one."], "on_the_method": {"known_error": "These bands' gap is far from HSE06's, which our tests don't cover, and a light band's mass can then be off by a factor of two or more."}}, "run_times": {"this_property": ["Our DFT code, r²SCAN single point with band energies, 4 runs (8 atoms, 256 k-points): from 12 s (bands at 28 k-points) to 16 s (bands at 142 k-points) on 4 vCPUs (Intel Xeon), summing to 59 s.", "Our DFT code, r²SCAN single point with band energies, 2 runs (8 atoms, 256 k-points, bands at 320 k-points): 3 s each on 16 vCPUs (AMD EPYC).", "BoltzTraP2, band interpolation and Boltzmann transport (8 atoms, 12 bands, 286 irreducible k-points): 12 s on 4 vCPUs (Intel Xeon).", "Together these used 6.3 vCPU-minutes."]}}